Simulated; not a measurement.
{"formula": "CdSiP2", "space_group": "I-42d", "property": "sound speeds, the Debye temperature, and rough estimates of the thermal conductivity", "method": {"name": "Christoffel's equation for sound, starting from the crystal as relaxed in rVV10", "program": "VASP 6.6.1", "run_in": "rVV10", "by_quantity": ["Debye temperature, longitudinal speed of sound, transverse speed of sound: rVV10, from the elastic constants"], "in_general": "The elastic constants, from strained cells in the ground state's own method, give the speeds and the Debye temperature. Cahill's model gives the conductivity of a glass, and Slack's formula a rough one for the crystal, with no scattering calculated and the anharmonicity guessed from Poisson's ratio. In our test on 51 measured crystals, with r²SCAN's elastic constants, Slack's was typically off by a factor of 2.6, either way. The ground state's own program gives the stresses. Our own scripts fit the elastic constants to them, and apply the published formulas."}, "values": {"longitudinal_sound_speed_of_a_polycrystal_in_km/s": 5.72, "shear_sound_speed_of_a_polycrystal_in_km/s": 3.18, "Debye_mean_of_the_sound_speeds_in_km/s": 3.51, "highest_sound_speed_in_any_direction_in_km/s": 6.1, "lowest_sound_speed_in_any_direction_in_km/s": 2.48, "acoustic_impedance_of_a_polycrystal_in_MRayl": 22.0, "Debye_temperature_from_the_elastic_constants_in_K": 373, "least_lattice_thermal_conductivity_at_300_K_by_Cahill's_model_in_W/(m_K)": 0.77, "lattice_thermal_conductivity_at_300_K_by_Slack's_formula_in_W/(m_K)": 7.2}, "structure": {"cell": {"a": 5.742, "c": 10.626}, "sites": [["Cd", "4a", 0, 0, 0], ["Si", "4b", 0, 0, 0.5], ["P", "8d", 0.2957, 0.25, 0.125]], "relaxed_in": "rVV10", "starting_structure": "a calculated one from the Open Quantum Materials Database"}, "notes_on_the_results": {"notes": ["Sound, from the elastic constants by VASP's rVV10: in a polycrystal 5.72 km/s lengthwise and 3.18 in shear, from a bulk modulus of 74.1 GPa, a shear modulus of 38.7 GPa and a density of 3.84 g/cm³. Its acoustic impedance is 22.0 MRayl.", "The three waves' speeds in km/s are 5.44, 3.71 and 3.57 along a; 5.08, 3.71 and 3.71 along c. Over all directions they range from 2.48 to 6.10.", "Debye temperature: 373 K, from a mean speed of 3.51 km/s, which is over the single crystal's directions and weights the slowest waves most.", "Cahill's model gives 0.77 W/(m K) at 300 K for the conductivity that its lattice would have as a glass, which is roughly the least that it could have.", "Slack's formula gives 7.2 W/(m K) at 300 K, for 8 atoms in the primitive cell and a Grüneisen parameter of 1.64, which is only guessed from Poisson's ratio, 0.28. No scattering of phonons was calculated."]}, "run_times": {"this_calculation": ["The learned potential PET-OMat, finite-difference Hessian to precondition DFT's relaxation, 4 runs (8 atoms): 9 to 11 s each on 4 vCPUs (AMD EPYC), summing to 41 s.", "VASP, rVV10 relaxation in a fixed cell for the elastic constants, 4 runs (8 atoms, 5×5×5 k-mesh): from 63 s (2 steps) to 4.0 min (3 steps) on 16 vCPUs, summing to 7.7 min.", "Together these used 2.1 vCPU-hours."]}}